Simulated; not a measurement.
{"material": "amorphous Y₀.₇Ga₀.₃O₁.₅ on GaN", "family": "amorphous insulators on GaN and silicon carbide", "design": {"channel": "GaN", "host": "Y", "guest": "Ga", "share": 0.3, "nitrogen": 0}, "what": "one periodic stack of amorphous Y₀.₇Ga₀.₃O₁.₅ and GaN(0001), with two interfaces", "formula": "Ga133Y31H18N120O75", "method": "Quenched from the melt with the learned potential PET-MAD, and partly relaxed in r²SCAN with the channel's inner planes held. The barriers use this stack's line-up, HSE06 edges for the channel, and dielectric-dependent PBE0 edges for the vibrating glass. The channel is two mirrored halves, whose backs are capped with hydrogen and face each other across a gap.", "check_against_measurements": {"summary": "Barriers for holes were compared with 18 photoemission values from three groups, mostly of simple oxides on GaN. A change of insulator within one group's values was 0.63 eV off, against 1.03 eV for predicting no change, but among the metal oxides alone it was hardly better than predicting no change. Barriers for electrons failed the same check (1.6 eV off, no better than no change), and oxynitrides, the interface's own dipole and the other properties are unchecked.", "properties": {"barrier for holes": {"bar": "missed, with an error in a change of 0.63 eV, where 0.5 was allowed and predicting no change gives 1.03", "least_change_taken_as_resolved": "0.65 eV"}}, "failed": {"barrier for electrons": "an error in a change of 1.63 eV, against a bar of 0.50 and 1.60 for predicting no change"}}, "known_limit": "Against 12 measured cases on GaN and SiC, ten of this method's conduction edges were within about 0.8 eV, as often high as low. MgO's was about 3 eV too low, and that of an oxide of Al and Ti 1.5 eV too high. So a change in the barrier for electrons between insulators was no better than predicting none.", "caveats": ["By our own rule, a cell is partly crystallised if its cations' strongest Bragg peak is over half a perfect crystal's. Glassy ones have 0.15 to 0.4 of it, and some lie between.", "The hybrid's gaps of these glasses can miss those of real films by about 2 eV either way. Silica's is 9.9 eV against a measured 8.9 (Afanas'ev and Stesmans, 2000), and MgO's barriers on GaN are 2.3 eV for holes and 0.1 for electrons, against a measured 1.2 and 2.8 (Supardan and colleagues, 2019)."], "quench_ps": 13.8, "partly_crystallised": false, "strongest_bragg_peak_of_the_cations": 0.189, "barriers_ev": {"electrons": 1.575, "holes": 0.802}, "r2scan_gap_at_one_k_point_ev": 2.074, "largest_force_left_ev_angstrom": 0.109, "structure_from_learned_potential": {"lattice_angstrom": [[9.567, 5.524, 0.0], [-9.567, 5.524, 0.0], [0.0, 0.0, 47.491]], "sites_fractional": [["Ga", 0.0003, 0.4977, 0.5907], ["Ga", 0.1626, 0.8299, 0.5932], ["Ga", 0.0002, 0.9978, 0.5918], ["Ga", 0.1676, 0.3335, 0.5922], ["Ga", 0.3354, 0.6695, 0.5884], ["Ga", 0.3346, 0.1675, 0.583], ["Ga", 0.5002, 0.4988, 0.5893], ["Ga", 0.6651, 0.8292, 0.591], ["Ga", 0.5022, 0.0027, 0.5888], ["Ga", 0.6746, 0.3317, 0.5913], ["Ga", 0.8357, 0.6706, 0.5905], ["Ga", 0.8367, 0.1631, 0.5914], ["N", 0.1653, 0.6665, 0.5776], ["N", 0.3292, 0.9966, 0.5777], ["N", 0.1668, 0.1677, 0.5773], ["N", 0.3318, 0.4993, 0.5772], ["N", 0.5007, 0.8352, 0.576], ["N", 0.506, 0.3311, 0.5768], ["N", 0.6664, 0.6646, 0.5764], ["N", 0.8344, 0.9963, 0.5779], ["N", 0.6713, 0.1664, 0.5768], ["N", 0.8359, 0.5015, 0.5775], ["N", 0.0037, 0.8357, 0.5772], ["N", 0.0029, 0.3329, 0.5774], ["Ga", 0.1658, 0.6666, 0.5363], ["Ga", 0.3322, 0.9971, 0.5355], ["Ga", 0.1643, 0.1668, 0.5355], ["Ga", 0.3326, 0.4995, 0.536], ["Ga", 0.5008, 0.8334, 0.5355], ["Ga", 0.503, 0.3349, 0.5352], ["Ga", 0.6672, 0.6672, 0.5359], ["Ga", 0.8331, 0.9993, 0.5366], ["Ga", 0.6681, 0.1672, 0.536], ["Ga", 0.8339, 0.5006, 0.5363], ["Ga", 0.0007, 0.8338, 0.5364], ["Ga", 0.0003, 0.3334, 0.5364], ["N", 0.0, 0.5, 0.5226], ["N", 0.1667, 0.8333, 0.5226], ["N", 0.0, 0.0, 0.5226], ["N", 0.1667, 0.3333, 0.5226], ["N", 0.3333, 0.6667, 0.5226], ["N", 0.3333, 0.1667, 0.5226], ["N", 0.5, 0.5, 0.5226], ["N", 0.6667, 0.8333, 0.5226], ["N", 0.5, 0.0, 0.5226], ["N", 0.6667, 0.3333, 0.5226], ["N", 0.8333, 0.6667, 0.5226], ["N", 0.8333, 0.1667, 0.5226], ["Ga", 0.0, 0.5, 0.4814], ["Ga", 0.1667, 0.8333, 0.4814], ["Ga", 0.0, 0.0, 0.4814], ["Ga", 0.1667, 0.3333, 0.4814], ["Ga", 0.3333, 0.6667, 0.4814], ["Ga", 0.3333, 0.1667, 0.4814], ["Ga", 0.5, 0.5, 0.4814], ["Ga", 0.6667, 0.8333, 0.4814], ["Ga", 0.5, 0.0, 0.4814], ["Ga", 0.6667, 0.3333, 0.4814], ["Ga", 0.8333, 0.6667, 0.4814], ["Ga", 0.8333, 0.1667, 0.4814], ["N", 0.1667, 0.6667, 0.4679], ["N", 0.3333, 1.0, 0.4679], ["N", 0.1667, 0.1667, 0.4679], ["N", 0.3333, 0.5, 0.4679], ["N", 0.5, 0.8333, 0.4679], ["N", 0.5, 0.3333, 0.4679], ["N", 0.6667, 0.6667, 0.4679], ["N", 0.8333, 1.0, 0.4679], ["N", 0.6667, 0.1667, 0.4679], ["N", 0.8333, 0.5, 0.4679], ["N", 0.0, 0.8333, 0.4679], ["N", 1.0, 0.3333, 0.4679], ["Ga", 0.1667, 0.6667, 0.4267], ["Ga", 0.3333, 1.0, 0.4267], ["Ga", 0.1667, 0.1667, 0.4267], ["Ga", 0.3333, 0.5, 0.4267], ["Ga", 0.5, 0.8333, 0.4267], ["Ga", 0.5, 0.3333, 0.4267], ["Ga", 0.6667, 0.6667, 0.4267], ["Ga", 0.8333, 1.0, 0.4267], ["Ga", 0.6667, 0.1667, 0.4267], ["Ga", 0.8333, 0.5, 0.4267], ["Ga", 0.0, 0.8333, 0.4267], ["Ga", 1.0, 0.3333, 0.4267], ["N", 0.0, 0.5, 0.4133], ["N", 0.1667, 0.8333, 0.4133], ["N", 0.0, 0.0, 0.4133], ["N", 0.1667, 0.3333, 0.4133], ["N", 0.3333, 0.6667, 0.4133], ["N", 0.3333, 0.1667, 0.4133], ["N", 0.5, 0.5, 0.4133], ["N", 0.6667, 0.8333, 0.4133], ["N", 0.5, 0.0, 0.4133], ["N", 0.6667, 0.3333, 0.4133], ["N", 0.8333, 0.6667, 0.4133], ["N", 0.8333, 0.1667, 0.4133], ["Ga", 0.0, 0.5, 0.3721], ["Ga", 0.1667, 0.8333, 0.3721], ["Ga", 0.0, 0.0, 0.3721], ["Ga", 0.1667, 0.3333, 0.3721], ["Ga", 0.3333, 0.6667, 0.3721], ["Ga", 0.3333, 0.1667, 0.3721], ["Ga", 0.5, 0.5, 0.3721], ["Ga", 0.6667, 0.8333, 0.3721], ["Ga", 0.5, 0.0, 0.3721], ["Ga", 0.6667, 0.3333, 0.3721], ["Ga", 0.8333, 0.6667, 0.3721], ["Ga", 0.8333, 0.1667, 0.3721], ["N", 0.1667, 0.6667, 0.3586], ["N", 0.3333, 1.0, 0.3586], ["N", 0.1667, 0.1667, 0.3586], ["N", 0.3333, 0.5, 0.3586], ["N", 0.5, 0.8333, 0.3586], ["N", 0.5, 0.3333, 0.3586], ["N", 0.6667, 0.6667, 0.3586], ["N", 0.8333, 1.0, 0.3586], ["N", 0.6667, 0.1667, 0.3586], ["N", 0.8333, 0.5, 0.3586], ["N", 0.0, 0.8333, 0.3586], ["N", 1.0, 0.3333, 0.3586], ["H", 0.3333, 1.0, 0.3371], ["H", 0.1667, 0.1667, 0.3371], ["H", 0.3333, 0.5, 0.3371], ["H", 0.5, 0.8333, 0.3371], ["H", 0.6667, 0.6667, 0.3371], ["H", 0.6667, 0.1667, 0.3371], ["H", 0.8333, 0.5, 0.3371], ["H", 0.0, 0.8333, 0.3371], ["H", 1.0, 0.3333, 0.3371], ["Ga", 0.0011, 0.5045, 0.0006], ["Ga", 0.1677, 0.8344, 0.9991], ["Ga", 0.0005, 0.9993, 0.9997], ["Ga", 0.1663, 0.3333, 0.0085], ["Ga", 0.3302, 0.6648, 0.0026], ["Ga", 0.3368, 0.169, 0.0005], ["Ga", 0.5078, 0.5113, 0.9979], ["Ga", 0.6717, 0.8374, 0.0028], ["Ga", 0.4993, 0.9956, 0.9971], ["Ga", 0.6671, 0.3341, 0.9986], ["Ga", 0.8346, 0.6696, 0.994], ["Ga", 0.8348, 0.1627, 0.999], ["N", 0.1655, 0.6685, 0.0145], ["N", 0.3355, 0.0005, 0.0128], ["N", 0.1681, 0.1666, 0.0142], ["N", 0.3358, 0.4995, 0.0142], ["N", 0.4985, 0.8323, 0.014], ["N", 0.503, 0.34, 0.0125], ["N", 0.6722, 0.6693, 0.0132], ["N", 0.8395, 0.0044, 0.0149], ["N", 0.6667, 0.1641, 0.012], ["N", 0.8328, 0.5025, 0.012], ["N", 1.0, 0.8318, 0.0123], ["N", 0.999, 0.335, 0.0137], ["Ga", 0.1661, 0.6674, 0.0551], ["Ga", 0.3339, 0.9992, 0.054], ["Ga", 0.1666, 0.1641, 0.0557], ["Ga", 0.3364, 0.5017, 0.0558], ["Ga", 0.5003, 0.8346, 0.0548], ["Ga", 0.5011, 0.3349, 0.0539], ["Ga", 0.6685, 0.6665, 0.0541], ["Ga", 0.8347, 0.0011, 0.0552], ["Ga", 0.666, 0.1659, 0.0536], ["Ga", 0.8324, 0.5013, 0.0535], ["Ga", 0.999, 0.8316, 0.0535], ["Ga", 0.9973, 0.3334, 0.0555], ["N", 0.0, 0.5, 0.0682], ["N", 0.1667, 0.8333, 0.0682], ["N", 0.0, 0.0, 0.0682], ["N", 0.1667, 0.3333, 0.0682], ["N", 0.3333, 0.6667, 0.0682], ["N", 0.3333, 0.1667, 0.0682], ["N", 0.5, 0.5, 0.0682], ["N", 0.6667, 0.8333, 0.0682], ["N", 0.5, 0.0, 0.0682], ["N", 0.6667, 0.3333, 0.0682], ["N", 0.8333, 0.6667, 0.0682], ["N", 0.8333, 0.1667, 0.0682], ["Ga", 0.0, 0.5, 0.1094], ["Ga", 0.1667, 0.8333, 0.1094], ["Ga", 0.0, 0.0, 0.1094], ["Ga", 0.1667, 0.3333, 0.1094], ["Ga", 0.3333, 0.6667, 0.1094], ["Ga", 0.3333, 0.1667, 0.1094], ["Ga", 0.5, 0.5, 0.1094], ["Ga", 0.6667, 0.8333, 0.1094], ["Ga", 0.5, 0.0, 0.1094], ["Ga", 0.6667, 0.3333, 0.1094], ["Ga", 0.8333, 0.6667, 0.1094], ["Ga", 0.8333, 0.1667, 0.1094], ["N", 0.1667, 0.6667, 0.1229], ["N", 0.3333, 1.0, 0.1229], ["N", 0.1667, 0.1667, 0.1229], ["N", 0.3333, 0.5, 0.1229], ["N", 0.5, 0.8333, 0.1229], ["N", 0.5, 0.3333, 0.1229], ["N", 0.6667, 0.6667, 0.1229], ["N", 0.8333, 1.0, 0.1229], ["N", 0.6667, 0.1667, 0.1229], ["N", 0.8333, 0.5, 0.1229], ["N", 0.0, 0.8333, 0.1229], ["N", 1.0, 0.3333, 0.1229], ["Ga", 0.1667, 0.6667, 0.1641], ["Ga", 0.3333, 1.0, 0.1641], ["Ga", 0.1667, 0.1667, 0.1641], ["Ga", 0.3333, 0.5, 0.1641], ["Ga", 0.5, 0.8333, 0.1641], ["Ga", 0.5, 0.3333, 0.1641], ["Ga", 0.6667, 0.6667, 0.1641], ["Ga", 0.8333, 1.0, 0.1641], ["Ga", 0.6667, 0.1667, 0.1641], ["Ga", 0.8333, 0.5, 0.1641], ["Ga", 0.0, 0.8333, 0.1641], ["Ga", 1.0, 0.3333, 0.1641], ["N", 0.0, 0.5, 0.1775], ["N", 0.1667, 0.8333, 0.1775], ["N", 0.0, 0.0, 0.1775], ["N", 0.1667, 0.3333, 0.1775], ["N", 0.3333, 0.6667, 0.1775], ["N", 0.3333, 0.1667, 0.1775], ["N", 0.5, 0.5, 0.1775], ["N", 0.6667, 0.8333, 0.1775], ["N", 0.5, 0.0, 0.1775], ["N", 0.6667, 0.3333, 0.1775], ["N", 0.8333, 0.6667, 0.1775], ["N", 0.8333, 0.1667, 0.1775], ["Ga", 0.0, 0.5, 0.2188], ["Ga", 0.1667, 0.8333, 0.2188], ["Ga", 0.0, 0.0, 0.2188], ["Ga", 0.1667, 0.3333, 0.2188], ["Ga", 0.3333, 0.6667, 0.2188], ["Ga", 0.3333, 0.1667, 0.2188], ["Ga", 0.5, 0.5, 0.2188], ["Ga", 0.6667, 0.8333, 0.2188], ["Ga", 0.5, 0.0, 0.2188], ["Ga", 0.6667, 0.3333, 0.2188], ["Ga", 0.8333, 0.6667, 0.2188], ["Ga", 0.8333, 0.1667, 0.2188], ["N", 0.1667, 0.6667, 0.2322], ["N", 0.3333, 1.0, 0.2322], ["N", 0.1667, 0.1667, 0.2322], ["N", 0.3333, 0.5, 0.2322], ["N", 0.5, 0.8333, 0.2322], ["N", 0.5, 0.3333, 0.2322], ["N", 0.6667, 0.6667, 0.2322], ["N", 0.8333, 1.0, 0.2322], ["N", 0.6667, 0.1667, 0.2322], ["N", 0.8333, 0.5, 0.2322], ["N", 0.0, 0.8333, 0.2322], ["N", 1.0, 0.3333, 0.2322], ["H", 0.3333, 1.0, 0.2537], ["H", 0.1667, 0.1667, 0.2537], ["H", 0.3333, 0.5, 0.2537], ["H", 0.5, 0.8333, 0.2537], ["H", 0.6667, 0.6667, 0.2537], ["H", 0.6667, 0.1667, 0.2537], ["H", 0.8333, 0.5, 0.2537], ["H", 0.0, 0.8333, 0.2537], ["H", 1.0, 0.3333, 0.2537], ["O", 0.7958, 0.4304, 0.8417], ["O", 0.3086, 0.6444, 0.9643], ["O", 0.6286, 0.8068, 0.6284], ["Y", 0.4864, 0.154, 0.7547], ["Ga", 0.7884, 0.1459, 0.7184], ["Y", 0.0173, 0.9093, 0.8654], ["O", 0.8534, 0.5968, 0.6829], ["O", 0.4219, 0.6966, 0.7255], ["Y", 0.7394, 0.4064, 0.7077], ["O", 0.3323, 0.6838, 0.6282], ["O", 0.6836, 0.9653, 0.7303], ["O", 0.377, 0.6377, 0.7947], ["Ga", 0.0104, 0.6624, 0.723], ["Ga", 0.0321, 0.2273, 0.7568], ["O", 0.8161, 0.6913, 0.8764], ["O", 0.4325, 0.0807, 0.7074], ["O", 0.7011, 0.3323, 0.6301], ["Y", 0.8825, 0.425, 0.7675], ["Y", 0.8449, 0.993, 0.9346], ["O", 0.3323, 0.1718, 0.9621], ["O", 0.9234, 0.2548, 0.7827], ["O", 0.7149, 0.2372, 0.7386], ["O", 0.1437, 0.8565, 0.8933], ["O", 0.2721, 0.1482, 0.7444], ["Y", 0.1922, 0.508, 0.7179], ["O", 0.6783, 0.705, 0.7516], ["O", 0.2405, 0.3671, 0.9009], ["Ga", 0.1682, 0.6629, 0.9466], ["Ga", 0.1135, 0.1652, 0.6513], ["Ga", 0.5062, 0.8529, 0.6421], ["O", 0.5537, 0.3232, 0.6769], ["O", 0.8614, 0.1759, 0.6294], ["O", 0.9673, 0.9602, 0.8206], ["Y", 0.1433, 0.9728, 0.9311], ["O", 0.0102, 0.0084, 0.9615], ["O", 0.0138, 0.5109, 0.9614], ["Y", 0.8497, 0.3316, 0.9384], ["Y", 0.6674, 0.5202, 0.6519], ["Ga", 0.1603, 0.6552, 0.646], ["O", 0.1829, 0.3259, 0.6315], ["O", 0.6661, 0.3205, 0.96], ["O", 0.9922, 0.9987, 0.9037], ["Y", 0.8507, 0.0573, 0.8082], ["Y", 0.0653, 0.9986, 0.7229], ["Ga", 0.6339, 0.5197, 0.7598], ["O", 0.0378, 0.7349, 0.8395], ["O", 0.5344, 0.1962, 0.8532], ["O", 0.9851, 0.0444, 0.7667], ["O", 0.9574, 0.379, 0.8973], ["O", 0.7709, 0.2411, 0.6814], ["O", 0.271, 0.3967, 0.6909], ["O", 0.8262, 0.6724, 0.9558], ["O", 0.8797, 0.8836, 0.6952], ["Y", 0.6983, 0.6262, 0.9187], ["Y", 0.5454, 0.1251, 0.6676], ["O", 0.9766, 0.2062, 0.7198], ["O", 0.4861, 0.4534, 0.8458], ["Y", 0.536, 0.8111, 0.7637], ["O", 0.1843, 0.5334, 0.8573], ["O", 0.7458, 0.63, 0.8147], ["O", 0.417, 0.924, 0.7606], ["O", 0.1465, 0.803, 0.6324], ["Y", 0.3447, 0.8491, 0.7134], ["Y", 0.3577, 0.3549, 0.9374], ["O", 0.1078, 0.8326, 0.7043], ["Y", 0.1808, 0.0927, 0.7966], ["Y", 0.201, 0.7417, 0.8662], ["Y", 0.9792, 0.819, 0.663], ["Ga", 0.8537, 0.3191, 0.6456], ["O", 0.5002, 0.5429, 0.9595], ["O", 0.4854, 0.9747, 0.9578], ["O", 0.2267, 0.6464, 0.9107], ["O", 0.3381, 0.8747, 0.8311], ["O", 0.8737, 0.1976, 0.8416], ["Y", 0.6566, 0.7789, 0.7059], ["Y", 0.0576, 0.3936, 0.8243], ["Y", 0.3697, 0.278, 0.7052], ["O", 0.8673, 0.1749, 0.9605], ["O", 0.4926, 0.4758, 0.7879], ["O", 0.6748, 0.8544, 0.8017], ["Y", 0.503, 0.1563, 0.934], ["O", 0.1689, 0.8196, 0.9597], ["O", 0.4814, 0.4658, 0.6265], ["O", 0.2076, 0.3854, 0.753], ["O", 0.1744, 0.6895, 0.742], ["O", 0.6731, 0.383, 0.7781], ["O", 0.5645, 0.6077, 0.6768], ["O", 0.5567, 0.3929, 0.7312], ["O", 0.3251, 0.1433, 0.9096], ["Y", 0.2126, 0.7641, 0.7875], ["O", 0.6536, 0.7964, 0.9123], ["O", 0.6807, 0.8694, 0.9655], ["O", 0.0088, 0.4898, 0.6311], ["O", 0.8378, 0.6888, 0.6282], ["O", 0.8653, 0.6167, 0.7501], ["Ga", 0.3835, 0.0554, 0.8348], ["O", 0.5155, 0.9025, 0.6784], ["Y", 0.5519, 0.6448, 0.8235], ["Y", 0.8772, 0.7937, 0.7837], ["Ga", 0.3146, 0.4516, 0.7848], ["Y", 0.4986, 0.7846, 0.9412], ["O", 0.223, 0.6412, 0.6799], ["Ga", 0.8512, 0.6151, 0.8456], ["Y", 0.5877, 0.3665, 0.8195], ["O", 0.1868, 0.3043, 0.8073], ["O", 0.1681, 0.1068, 0.6815], ["O", 0.5281, 0.4091, 0.9094], ["O", 0.0293, 0.006, 0.6302], ["O", 0.102, 0.8772, 0.778], ["O", 0.0564, 0.5448, 0.7963], ["Ga", 0.1496, 0.4638, 0.8938], ["Y", 0.3668, 0.5266, 0.656], ["O", 0.963, 0.4704, 0.7213], ["Y", 0.7574, 0.2569, 0.8691], ["Y", 0.3592, 0.2822, 0.8744], ["O", 0.492, 0.0006, 0.6272], ["O", 0.4121, 0.1494, 0.7996], ["O", 0.2366, 0.0875, 0.8449], ["O", 0.6793, 0.1752, 0.9104]]}, "structure_after_r2scan": {"lattice_angstrom": [[9.567, 5.524, 0.0], [-9.567, 5.524, 0.0], [0.0, 0.0, 47.491]], "sites_fractional": [["Ga", 0.9994, 0.4979, 0.5911], ["Ga", 0.1609, 0.8298, 0.5934], ["Ga", 0.9981, 0.9961, 0.5918], ["Ga", 0.1661, 0.3334, 0.5922], ["Ga", 0.3344, 0.6699, 0.5889], ["Ga", 0.3337, 0.1676, 0.5839], ["Ga", 0.498, 0.4983, 0.5896], ["Ga", 0.664, 0.8294, 0.5913], ["Ga", 0.5013, 0.0026, 0.5895], ["Ga", 0.6738, 0.3317, 0.5915], ["Ga", 0.8338, 0.6699, 0.5908], ["Ga", 0.8364, 0.163, 0.592], ["N", 0.1644, 0.6667, 0.5778], ["N", 0.3287, 0.9967, 0.5779], ["N", 0.1656, 0.1672, 0.5775], ["N", 0.3302, 0.4996, 0.5772], ["N", 0.4994, 0.8354, 0.5762], ["N", 0.5052, 0.3311, 0.577], ["N", 0.6646, 0.6644, 0.5766], ["N", 0.8332, 0.9965, 0.5778], ["N", 0.6707, 0.1659, 0.5771], ["N", 0.8353, 0.5015, 0.5776], ["N", 0.0022, 0.8348, 0.5772], ["N", 0.0015, 0.3331, 0.5775], ["Ga", 0.1657, 0.6665, 0.5365], ["Ga", 0.3321, 0.9972, 0.5358], ["Ga", 0.1643, 0.1668, 0.5357], ["Ga", 0.3323, 0.4997, 0.5362], ["Ga", 0.5006, 0.8335, 0.5358], ["Ga", 0.5029, 0.3348, 0.5355], ["Ga", 0.667, 0.6672, 0.5361], ["Ga", 0.8329, 0.9995, 0.5367], ["Ga", 0.6681, 0.167, 0.5363], ["Ga", 0.834, 0.5007, 0.5365], ["Ga", 0.0005, 0.8336, 0.5365], ["Ga", 0.0001, 0.3335, 0.5366], ["N", 0.0, 0.5, 0.5226], ["N", 0.1667, 0.8333, 0.5226], ["N", 0.0, 0.0, 0.5226], ["N", 0.1667, 0.3333, 0.5226], ["N", 0.3333, 0.6667, 0.5226], ["N", 0.3333, 0.1667, 0.5226], ["N", 0.5, 0.5, 0.5226], ["N", 0.6667, 0.8333, 0.5226], ["N", 0.5, 0.0, 0.5226], ["N", 0.6667, 0.3333, 0.5226], ["N", 0.8333, 0.6667, 0.5226], ["N", 0.8333, 0.1667, 0.5226], ["Ga", 0.0, 0.5, 0.4814], ["Ga", 0.1667, 0.8333, 0.4814], ["Ga", 0.0, 0.0, 0.4814], ["Ga", 0.1667, 0.3333, 0.4814], ["Ga", 0.3333, 0.6667, 0.4814], ["Ga", 0.3333, 0.1667, 0.4814], ["Ga", 0.5, 0.5, 0.4814], ["Ga", 0.6667, 0.8333, 0.4814], ["Ga", 0.5, 0.0, 0.4814], ["Ga", 0.6667, 0.3333, 0.4814], ["Ga", 0.8333, 0.6667, 0.4814], ["Ga", 0.8333, 0.1667, 0.4814], ["N", 0.1667, 0.6667, 0.4679], ["N", 0.3333, 1.0, 0.4679], ["N", 0.1667, 0.1667, 0.4679], ["N", 0.3333, 0.5, 0.4679], ["N", 0.5, 0.8333, 0.4679], ["N", 0.5, 0.3333, 0.4679], ["N", 0.6667, 0.6667, 0.4679], ["N", 0.8333, 1.0, 0.4679], ["N", 0.6667, 0.1667, 0.4679], ["N", 0.8333, 0.5, 0.4679], ["N", 0.0, 0.8333, 0.4679], ["N", 1.0, 0.3333, 0.4679], ["Ga", 0.1667, 0.6667, 0.4267], ["Ga", 0.3333, 1.0, 0.4267], ["Ga", 0.1667, 0.1667, 0.4267], ["Ga", 0.3333, 0.5, 0.4267], ["Ga", 0.5, 0.8333, 0.4267], ["Ga", 0.5, 0.3333, 0.4267], ["Ga", 0.6667, 0.6667, 0.4267], ["Ga", 0.8333, 1.0, 0.4267], ["Ga", 0.6667, 0.1667, 0.4267], ["Ga", 0.8333, 0.5, 0.4267], ["Ga", 0.0, 0.8333, 0.4267], ["Ga", 1.0, 0.3333, 0.4267], ["N", 0.0, 0.5, 0.4133], ["N", 0.1667, 0.8333, 0.4133], ["N", 0.0, 0.0, 0.4133], ["N", 0.1667, 0.3333, 0.4133], ["N", 0.3333, 0.6667, 0.4133], ["N", 0.3333, 0.1667, 0.4133], ["N", 0.5, 0.5, 0.4133], ["N", 0.6667, 0.8333, 0.4133], ["N", 0.5, 0.0, 0.4133], ["N", 0.6667, 0.3333, 0.4133], ["N", 0.8333, 0.6667, 0.4133], ["N", 0.8333, 0.1667, 0.4133], ["Ga", 0.0, 0.5, 0.3721], ["Ga", 0.1667, 0.8333, 0.3721], ["Ga", 0.0, 0.0, 0.3721], ["Ga", 0.1667, 0.3333, 0.3721], ["Ga", 0.3333, 0.6667, 0.3721], ["Ga", 0.3333, 0.1667, 0.3721], ["Ga", 0.5, 0.5, 0.3721], ["Ga", 0.6667, 0.8333, 0.3721], ["Ga", 0.5, 0.0, 0.3721], ["Ga", 0.6667, 0.3333, 0.3721], ["Ga", 0.8333, 0.6667, 0.3721], ["Ga", 0.8333, 0.1667, 0.3721], ["N", 0.1667, 0.6667, 0.3586], ["N", 0.3333, 1.0, 0.3586], ["N", 0.1667, 0.1667, 0.3586], ["N", 0.3333, 0.5, 0.3586], ["N", 0.5, 0.8333, 0.3586], ["N", 0.5, 0.3333, 0.3586], ["N", 0.6667, 0.6667, 0.3586], ["N", 0.8333, 1.0, 0.3586], ["N", 0.6667, 0.1667, 0.3586], ["N", 0.8333, 0.5, 0.3586], ["N", 0.0, 0.8333, 0.3586], ["N", 1.0, 0.3333, 0.3586], ["H", 0.3333, 1.0, 0.3371], ["H", 0.1667, 0.1667, 0.3371], ["H", 0.3333, 0.5, 0.3371], ["H", 0.5, 0.8333, 0.3371], ["H", 0.6667, 0.6667, 0.3371], ["H", 0.6667, 0.1667, 0.3371], ["H", 0.8333, 0.5, 0.3371], ["H", 0.0, 0.8333, 0.3371], ["H", 1.0, 0.3333, 0.3371], ["Ga", 0.0001, 0.5043, 0.0007], ["Ga", 0.1664, 0.834, 0.9992], ["Ga", 0.9992, 0.999, 0.9997], ["Ga", 0.165, 0.333, 0.0085], ["Ga", 0.3285, 0.6642, 0.0028], ["Ga", 0.3358, 0.1687, 0.0008], ["Ga", 0.5062, 0.511, 0.998], ["Ga", 0.6708, 0.8371, 0.0027], ["Ga", 0.4982, 0.9947, 0.9974], ["Ga", 0.6656, 0.3332, 0.9989], ["Ga", 0.8329, 0.6687, 0.9943], ["Ga", 0.834, 0.163, 0.999], ["N", 0.1642, 0.6685, 0.0147], ["N", 0.3346, 1.0, 0.0129], ["N", 0.1669, 0.1663, 0.0142], ["N", 0.3346, 0.4994, 0.0144], ["N", 0.4976, 0.8316, 0.0141], ["N", 0.5022, 0.34, 0.0127], ["N", 0.6712, 0.6692, 0.0133], ["N", 0.8384, 0.0043, 0.0149], ["N", 0.6657, 0.1634, 0.0122], ["N", 0.8317, 0.5017, 0.0122], ["N", 0.9989, 0.8316, 0.0124], ["N", 0.998, 0.335, 0.0138], ["Ga", 0.1658, 0.6675, 0.0551], ["Ga", 0.3338, 0.9991, 0.054], ["Ga", 0.1664, 0.1641, 0.0555], ["Ga", 0.3362, 0.5017, 0.0557], ["Ga", 0.5002, 0.8346, 0.0547], ["Ga", 0.5011, 0.3351, 0.0539], ["Ga", 0.6684, 0.6666, 0.054], ["Ga", 0.8345, 0.0011, 0.055], ["Ga", 0.6658, 0.1657, 0.0535], ["Ga", 0.8322, 0.5012, 0.0534], ["Ga", 0.9988, 0.8316, 0.0534], ["Ga", 0.9971, 0.3334, 0.0554], ["N", 0.0, 0.5, 0.0682], ["N", 0.1667, 0.8333, 0.0682], ["N", 0.0, 0.0, 0.0682], ["N", 0.1667, 0.3333, 0.0682], ["N", 0.3333, 0.6667, 0.0682], ["N", 0.3333, 0.1667, 0.0682], ["N", 0.5, 0.5, 0.0682], ["N", 0.6667, 0.8333, 0.0682], ["N", 0.5, 0.0, 0.0682], ["N", 0.6667, 0.3333, 0.0682], ["N", 0.8333, 0.6667, 0.0682], ["N", 0.8333, 0.1667, 0.0682], ["Ga", 0.0, 0.5, 0.1094], ["Ga", 0.1667, 0.8333, 0.1094], ["Ga", 0.0, 0.0, 0.1094], ["Ga", 0.1667, 0.3333, 0.1094], ["Ga", 0.3333, 0.6667, 0.1094], ["Ga", 0.3333, 0.1667, 0.1094], ["Ga", 0.5, 0.5, 0.1094], ["Ga", 0.6667, 0.8333, 0.1094], ["Ga", 0.5, 0.0, 0.1094], ["Ga", 0.6667, 0.3333, 0.1094], ["Ga", 0.8333, 0.6667, 0.1094], ["Ga", 0.8333, 0.1667, 0.1094], ["N", 0.1667, 0.6667, 0.1229], ["N", 0.3333, 1.0, 0.1229], ["N", 0.1667, 0.1667, 0.1229], ["N", 0.3333, 0.5, 0.1229], ["N", 0.5, 0.8333, 0.1229], ["N", 0.5, 0.3333, 0.1229], ["N", 0.6667, 0.6667, 0.1229], ["N", 0.8333, 1.0, 0.1229], ["N", 0.6667, 0.1667, 0.1229], ["N", 0.8333, 0.5, 0.1229], ["N", 0.0, 0.8333, 0.1229], ["N", 1.0, 0.3333, 0.1229], ["Ga", 0.1667, 0.6667, 0.1641], ["Ga", 0.3333, 1.0, 0.1641], ["Ga", 0.1667, 0.1667, 0.1641], ["Ga", 0.3333, 0.5, 0.1641], ["Ga", 0.5, 0.8333, 0.1641], ["Ga", 0.5, 0.3333, 0.1641], ["Ga", 0.6667, 0.6667, 0.1641], ["Ga", 0.8333, 1.0, 0.1641], ["Ga", 0.6667, 0.1667, 0.1641], ["Ga", 0.8333, 0.5, 0.1641], ["Ga", 0.0, 0.8333, 0.1641], ["Ga", 1.0, 0.3333, 0.1641], ["N", 0.0, 0.5, 0.1775], ["N", 0.1667, 0.8333, 0.1775], ["N", 0.0, 0.0, 0.1775], ["N", 0.1667, 0.3333, 0.1775], ["N", 0.3333, 0.6667, 0.1775], ["N", 0.3333, 0.1667, 0.1775], ["N", 0.5, 0.5, 0.1775], ["N", 0.6667, 0.8333, 0.1775], ["N", 0.5, 0.0, 0.1775], ["N", 0.6667, 0.3333, 0.1775], ["N", 0.8333, 0.6667, 0.1775], ["N", 0.8333, 0.1667, 0.1775], ["Ga", 0.0, 0.5, 0.2188], ["Ga", 0.1667, 0.8333, 0.2188], ["Ga", 0.0, 0.0, 0.2188], ["Ga", 0.1667, 0.3333, 0.2188], ["Ga", 0.3333, 0.6667, 0.2188], ["Ga", 0.3333, 0.1667, 0.2188], ["Ga", 0.5, 0.5, 0.2188], ["Ga", 0.6667, 0.8333, 0.2188], ["Ga", 0.5, 0.0, 0.2188], ["Ga", 0.6667, 0.3333, 0.2188], ["Ga", 0.8333, 0.6667, 0.2188], ["Ga", 0.8333, 0.1667, 0.2188], ["N", 0.1667, 0.6667, 0.2322], ["N", 0.3333, 1.0, 0.2322], ["N", 0.1667, 0.1667, 0.2322], ["N", 0.3333, 0.5, 0.2322], ["N", 0.5, 0.8333, 0.2322], ["N", 0.5, 0.3333, 0.2322], ["N", 0.6667, 0.6667, 0.2322], ["N", 0.8333, 1.0, 0.2322], ["N", 0.6667, 0.1667, 0.2322], ["N", 0.8333, 0.5, 0.2322], ["N", 0.0, 0.8333, 0.2322], ["N", 1.0, 0.3333, 0.2322], ["H", 0.3333, 1.0, 0.2537], ["H", 0.1667, 0.1667, 0.2537], ["H", 0.3333, 0.5, 0.2537], ["H", 0.5, 0.8333, 0.2537], ["H", 0.6667, 0.6667, 0.2537], ["H", 0.6667, 0.1667, 0.2537], ["H", 0.8333, 0.5, 0.2537], ["H", 0.0, 0.8333, 0.2537], ["H", 1.0, 0.3333, 0.2537], ["O", 0.7989, 0.4272, 0.8405], ["O", 0.3047, 0.6451, 0.9647], ["O", 0.6305, 0.8121, 0.6286], ["Y", 0.4802, 0.158, 0.7548], ["Ga", 0.786, 0.1473, 0.7205], ["Y", 0.017, 0.9061, 0.8655], ["O", 0.8431, 0.5981, 0.6824], ["O", 0.4178, 0.7006, 0.7262], ["Y", 0.737, 0.4104, 0.7076], ["O", 0.331, 0.686, 0.6286], ["O", 0.6814, 0.9668, 0.7317], ["O", 0.375, 0.6402, 0.7958], ["Ga", 0.0105, 0.6717, 0.7257], ["Ga", 0.031, 0.2329, 0.7594], ["O", 0.8193, 0.6846, 0.8773], ["O", 0.4293, 0.0822, 0.7073], ["O", 0.7004, 0.3332, 0.6302], ["Y", 0.8757, 0.427, 0.7679], ["Y", 0.8408, 0.9919, 0.9345], ["O", 0.3313, 0.1716, 0.9626], ["O", 0.9122, 0.2545, 0.7836], ["O", 0.7103, 0.2402, 0.7386], ["O", 0.1479, 0.8585, 0.8939], ["O", 0.2644, 0.1492, 0.7438], ["Y", 0.1905, 0.5148, 0.7188], ["O", 0.6692, 0.7036, 0.7522], ["O", 0.2378, 0.3675, 0.9016], ["Ga", 0.165, 0.6626, 0.9466], ["Ga", 0.0965, 0.1623, 0.6506], ["Ga", 0.5066, 0.8539, 0.6429], ["O", 0.5489, 0.3231, 0.6767], ["O", 0.8658, 0.1787, 0.63], ["O", 0.9633, 0.9586, 0.8219], ["Y", 0.1403, 0.9727, 0.9312], ["O", 0.0066, 0.0082, 0.9617], ["O", 0.011, 0.5095, 0.9616], ["Y", 0.846, 0.3316, 0.9383], ["Y", 0.6597, 0.521, 0.6522], ["Ga", 0.1586, 0.6589, 0.6464], ["O", 0.1776, 0.3256, 0.6314], ["O", 0.662, 0.3158, 0.9604], ["O", 0.9853, 0.9899, 0.9041], ["Y", 0.8486, 0.0573, 0.8093], ["Y", 0.0506, 0.0093, 0.7223], ["Ga", 0.623, 0.5183, 0.7598], ["O", 0.0386, 0.7322, 0.8403], ["O", 0.5305, 0.2002, 0.8541], ["O", 0.983, 0.0478, 0.7683], ["O", 0.9533, 0.3802, 0.8974], ["O", 0.7716, 0.2474, 0.6815], ["O", 0.2657, 0.4003, 0.6919], ["O", 0.8218, 0.6693, 0.9562], ["O", 0.8683, 0.8866, 0.6944], ["Y", 0.6994, 0.6265, 0.9182], ["Y", 0.5463, 0.1276, 0.6682], ["O", 0.9724, 0.202, 0.7221], ["O", 0.4835, 0.4543, 0.8464], ["Y", 0.5332, 0.8135, 0.7647], ["O", 0.1796, 0.5323, 0.8574], ["O", 0.7433, 0.6291, 0.8158], ["O", 0.417, 0.9298, 0.7611], ["O", 0.142, 0.8041, 0.6325], ["Y", 0.3431, 0.8536, 0.7143], ["Y", 0.3581, 0.3544, 0.9373], ["O", 0.096, 0.8379, 0.7057], ["Y", 0.1753, 0.0914, 0.7973], ["Y", 0.2031, 0.7427, 0.8667], ["Y", 0.9696, 0.8172, 0.664], ["Ga", 0.8524, 0.3208, 0.6458], ["O", 0.4948, 0.5426, 0.96], ["O", 0.4825, 0.9713, 0.9583], ["O", 0.2249, 0.6453, 0.911], ["O", 0.3385, 0.8778, 0.8321], ["O", 0.8672, 0.1949, 0.8427], ["Y", 0.6456, 0.7817, 0.7056], ["Y", 0.043, 0.3952, 0.8249], ["Y", 0.3629, 0.2768, 0.7047], ["O", 0.8664, 0.1766, 0.9606], ["O", 0.4844, 0.473, 0.7887], ["O", 0.6745, 0.8534, 0.8023], ["Y", 0.4992, 0.1516, 0.9343], ["O", 0.1652, 0.8191, 0.9599], ["O", 0.4732, 0.4635, 0.6266], ["O", 0.2022, 0.3931, 0.754], ["O", 0.1757, 0.6976, 0.7429], ["O", 0.6659, 0.3846, 0.778], ["O", 0.5556, 0.6087, 0.6766], ["O", 0.5507, 0.3933, 0.7308], ["O", 0.3231, 0.1468, 0.9103], ["Y", 0.2108, 0.766, 0.7887], ["O", 0.6503, 0.7941, 0.9123], ["O", 0.6783, 0.8679, 0.9655], ["O", 0.0088, 0.4913, 0.6314], ["O", 0.8317, 0.687, 0.6283], ["O", 0.8628, 0.6222, 0.7515], ["Ga", 0.3813, 0.058, 0.8351], ["O", 0.5187, 0.9027, 0.6794], ["Y", 0.5489, 0.6445, 0.8237], ["Y", 0.8719, 0.7935, 0.7845], ["Ga", 0.3071, 0.4528, 0.786], ["Y", 0.4951, 0.7795, 0.9414], ["O", 0.2206, 0.6479, 0.6805], ["Ga", 0.8517, 0.6114, 0.8455], ["Y", 0.5848, 0.3681, 0.8197], ["O", 0.1718, 0.3024, 0.8071], ["O", 0.156, 0.112, 0.6812], ["O", 0.5284, 0.411, 0.9095], ["O", 0.0208, 0.0024, 0.6302], ["O", 0.0978, 0.8762, 0.7809], ["O", 0.0516, 0.5464, 0.7959], ["Ga", 0.1459, 0.4627, 0.8938], ["Y", 0.3568, 0.5234, 0.6562], ["O", 0.9606, 0.4789, 0.7223], ["Y", 0.752, 0.2553, 0.8695], ["Y", 0.3577, 0.2826, 0.8745], ["O", 0.4921, 0.0019, 0.628], ["O", 0.4083, 0.1519, 0.8], ["O", 0.2333, 0.0879, 0.8455], ["O", 0.6761, 0.1724, 0.9108]]}, "definitions": "The barrier for holes is the channel's valence edge less the insulator's, and that for electrons is the insulator's conduction edge less the channel's. By our own rule, the glass's valence edge passes over one filled level for every 20 anions, which in oxides usually puts it 0.2 to 0.7 eV under the highest, and with nitrogen can put it further. Its conduction edge passes over up to as many empty levels that are spread over fewer than ten atoms.", "run_times": ["r²SCAN and HSE06 on the channel's crystal (4 atoms): 11 s on 16 vCPUs (Intel Xeon).", "melt, quench and vibrations of the glass with PET-MAD, 6 runs (100 atoms): 1,458 to 2,044 s each on 4 vCPUs (AMD EPYC).", "r²SCAN relaxation of the glass in the DFT code, 6 runs (100 atoms): 153 to 437 s each on 16 vCPUs (AMD EPYC, Intel Xeon).", "levels of the glass in the DFT code, once with HSE06 and twice with dielectric-dependent PBE0, 6 runs (100 atoms): 248 to 917 s each on 16 vCPUs (AMD EPYC, Intel Xeon).", "melt and quench of the insulator on the channel with PET-MAD, 10 runs (287 atoms): 673 to 2,195 s each on 16 vCPUs (AMD EPYC, Intel Xeon).", "r²SCAN relaxation of the stack in the DFT code, 10 runs (377 atoms): 387 to 1,108 s each on 16 vCPUs (Intel Xeon)."]}